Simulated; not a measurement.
{"material": "amorphous SiO₂/largely crystalline HfO₂ with an oxide layer of 50% Ra and 50% Zr, at 10.9×10¹⁴ cations/cm²", "family": "thinner and thicker dipole layers between amorphous silica and largely crystalline hafnia", "design": {"dopant": "Ra", "codopant": "Zr", "share": 50, "cations": 12}, "added_cations_1e14_per_cm2": {"Ra": 5.44, "Zr": 5.44}, "method": "Learned potentials made this structure. NEP89 quenched the two films, and PET-MAD relaxed them, and then, with every mass set to 25 u, melted the middle of the stack at 5000 K, held it at 3200 K for 4.5 ps, cooled it to 1400 K in 9 ps and then to 100 K, and relaxed it. r²SCAN at 500 eV (PAW, Γ point, dipole correction) then relaxed it for up to 12 steps, towards 0.12 eV/Å. Atoms tagged 0 stayed where the potentials put them, and those tagged 2 moved as one body. The undoped stacks' and crystalline oxides' values were calculated beforehand in the DFT code, with the same PAW files. A threshold shift is the vacuum step of a blank, which is the same stack with a layer of HfO₂, less this stack's. The blank's layer has as many cations as this one. What HSE06 adds to the blank is taken from a blank with eight. No cell was tested for whether bonds still join the silica to the hafnia.", "check_against_measurements": "At this dose the method failed its check. With La, Al and Y, mean shifts from the blank were 0.37 V off, where predicting no shift gives 0.29, though the three came out in the measured order. From the stack with no layer, which wasn't the check's zero, they were 0.20 V off. The measured values were interpolated or scaled from other doses, and the other elements and quantities are unchecked at this one. No measured shift was compared for Ra. No measured shift was compared for Zr.", "limits": "There is no silicon channel, gate metal or fixed charge, and the layer was put at the interface by hand. The potentials have no explicit long-range electrostatics. PET-MAD's energies favour large dipoles more than r²SCAN's do, so it probably exaggerates differences between layers. The slab's free faces can set its gap. The melt's height is fixed by an assumed volume for each oxide, which the added thickness mostly repeats.", "note": "This is one small glass. Its step scatters from glass to glass by 0.6 to 1.2 V, depending on the layer, so only the mean of many is a prediction. A state's shares are as the DFT code divides it among the atoms, and another division would give other shares.", "zero_of_the_shifts": "The blank only adds HfO₂ to HfO₂, which should shift nothing, yet its vacuum step lies 0.41 ± 0.05 V from that of the stack with no layer, for an unknown cause. So the zero of these shifts is unsure by about that much, and those from the blank were mostly more negative than the measured ones.", "threshold_shift_of_all_cells_V": {"mean": -0.946, "standard_error": 0.072, "cells": 127, "mean_from_the_stack_with_no_layer": -0.534}, "r2SCAN": {"vacuum_step_hafnia_less_silica_eV": -0.493, "slab_gap_eV": 3.553, "highest_filled_state_shares": {"O": 0.93, "Si": 0.0, "Hf": 0.04, "Zr": 0.0, "Ra": 0.03}, "lowest_empty_state_shares": {"O": 0.4, "Si": 0.02, "Hf": 0.05, "Zr": 0.49, "Ra": 0.03}, "threshold_shift_V": -0.576, "largest_force_left_eV_per_angstrom": 0.085, "dopants": {"Ra": {"effective_coordination_number": 6.09, "oxygen_bond_angstrom": 2.79, "share_of_its_oxygens_on_Si": 0.25, "share_of_its_oxygens_on_Hf": 0.69}, "Zr": {"effective_coordination_number": 5.01, "oxygen_bond_angstrom": 2.068, "share_of_its_oxygens_on_Si": 0.44, "share_of_its_oxygens_on_Hf": 0.48}}, "Si_O_Si_bridges": 42, "oxygens_on_one_Si": 12, "O_O_bonds": 0}, "HSE06_on_that_structure": {"vacuum_step_hafnia_less_silica_eV": -0.578, "slab_gap_eV": 4.595}, "structure_from_the_learned_potentials": {"cell_angstrom": [10.5, 10.5, 31.0], "elements": "O O Si O Si O Si O O O O Si O Si O O Si O O O O O O Si O O O O Si O O O Si Si Si O O Si O O Si O Si O O Si Si O O Si O Si Si O Si Si O O O O O O O O O O O Si O O Si Si O O Hf Hf O O O Hf Hf O O O O Hf Hf O Hf O Hf Hf O O O O O O O Hf Hf O O O O O O O O O Hf Hf O O O Hf Hf O O Hf O Hf O O O O Hf O Hf Hf O Hf Hf O O O O O Hf O Hf O O O O O O O O O O O Zr O O Zr Zr Ra Ra Zr Ra Zr O Ra Ra O O O Ra O O O O Zr", "tags": "000011001110110101010000001100001000010110110011101011110100011001001010111221221112122122212111212211112111122112121222212221112221122212121221111111111111111111111111111111", "positions_angstrom": [[2.664, 7.051, 7.382], [5.564, 3.476, 7.854], [6.219, 0.589, 6.884], [2.446, 10.055, 8.794], [4.334, 3.731, 11.734], [5.706, 0.997, 10.518], [6.163, 3.412, 6.353], [1.375, 8.033, 5.349], [8.27, 0.765, 10.192], [7.251, 6.894, 10.123], [9.92, 7.104, 11.734], [8.824, 4.387, 7.171], [6.015, 7.953, 11.888], [8.223, 6.74, 15.027], [7.292, 1.156, 7.996], [0.98, 5.448, 10.536], [5.41, 6.345, 5.86], [4.468, 7.209, 9.669], [6.736, 7.254, 5.55], [0.06, 10.088, 10.046], [0.376, 8.959, 7.601], [8.032, 5.595, 7.851], [9.531, 3.603, 8.411], [0.558, 3.048, 8.433], [3.46, 4.846, 8.432], [6.916, 9.828, 6.149], [4.747, 5.03, 16.911], [6.882, 3.598, 15.251], [0.179, 8.973, 6.002], [4.008, 6.889, 5.166], [3.392, 2.081, 8.454], [5.607, 4.732, 5.536], [1.412, 4.06, 11.171], [7.649, 8.38, 6.341], [3.836, 6.4, 8.309], [9.908, 4.815, 6.03], [5.872, 1.86, 5.886], [9.422, 0.094, 11.068], [5.21, 6.528, 7.458], [1.404, 7.95, 9.939], [9.781, 2.715, 12.625], [7.77, 8.082, 7.951], [5.857, 7.899, 10.268], [9.756, 6.858, 9.185], [9.162, 8.438, 5.703], [3.307, 0.58, 7.831], [8.221, 6.832, 8.801], [9.174, 2.695, 14.142], [0.705, 3.484, 12.499], [0.934, 4.253, 5.925], [3.829, 2.715, 17.942], [4.21, 3.451, 8.717], [6.878, 0.402, 9.511], [4.125, 2.16, 12.255], [1.051, 9.279, 9.047], [5.47, 1.148, 12.107], [0.987, 2.714, 5.303], [4.789, 3.576, 10.219], [1.383, 4.032, 7.454], [1.86, 5.415, 5.292], [4.829, 0.07, 7.58], [1.204, 3.004, 9.936], [9.997, 1.198, 12.093], [2.594, 0.757, 6.376], [7.766, 3.491, 6.372], [8.678, 3.604, 11.846], [0.278, 0.039, 5.496], [2.464, 6.873, 5.762], [6.333, 9.328, 9.595], [0.528, 1.597, 7.685], [0.291, 6.873, 10.414], [1.073, 1.298, 6.155], [2.465, 5.409, 20.155], [9.875, 6.982, 22.126], [1.089, 3.873, 20.416], [2.446, 8.679, 25.414], [0.975, 8.682, 24.02], [2.988, 0.456, 16.193], [8.946, 8.69, 23.813], [2.448, 1.677, 25.413], [8.885, 8.839, 21.702], [10.382, 10.452, 22.144], [7.87, 0.229, 21.647], [1.3, 10.431, 25.834], [2.124, 6.84, 17.968], [2.447, 5.175, 25.411], [10.363, 3.429, 24.298], [5.863, 1.732, 19.971], [7.7, 5.181, 25.398], [3.745, 6.928, 25.784], [5.11, 6.93, 24.308], [1.367, 9.968, 15.629], [3.743, 10.428, 25.789], [8.766, 1.145, 19.285], [8.211, 9.931, 17.42], [0.358, 1.062, 16.741], [8.946, 1.68, 23.816], [1.651, 0.457, 13.951], [0.978, 5.178, 24.015], [5.107, 10.43, 24.31], [8.948, 5.174, 21.636], [10.113, 5.176, 20.048], [0.576, 1.94, 20.147], [9.626, 8.903, 19.787], [3.692, 8.684, 23.828], [4.776, 4.823, 19.708], [2.551, 3.462, 21.726], [5.289, 3.414, 22.1], [7.0, 3.481, 18.026], [6.222, 8.681, 24.014], [5.111, 3.429, 24.308], [5.428, 3.081, 16.592], [10.223, 3.491, 22.094], [6.224, 1.678, 24.021], [7.849, 2.989, 21.333], [10.365, 6.93, 24.296], [3.925, 4.943, 21.588], [8.997, 6.933, 25.766], [6.554, 10.428, 25.832], [7.699, 8.681, 25.4], [8.95, 5.182, 23.813], [5.318, 8.66, 21.245], [1.3, 3.43, 25.834], [8.995, 10.432, 25.776], [3.696, 1.676, 23.827], [1.625, 10.496, 18.784], [10.025, 10.229, 18.309], [6.076, 1.128, 16.849], [7.701, 1.679, 25.404], [10.362, 10.432, 24.301], [3.744, 3.425, 25.784], [6.871, 0.497, 18.563], [9.459, 1.609, 21.293], [6.224, 5.181, 24.014], [6.555, 3.433, 25.829], [1.302, 6.927, 25.829], [4.76, 6.821, 22.069], [8.994, 3.431, 25.769], [6.434, 3.79, 19.847], [3.696, 5.176, 23.827], [6.414, 1.58, 21.878], [0.978, 1.681, 24.019], [6.556, 6.932, 25.827], [5.212, 10.472, 22.216], [7.867, 5.855, 13.644], [4.928, 0.05, 13.201], [2.888, 4.404, 11.77], [3.618, 9.016, 20.487], [2.097, 5.186, 16.07], [6.912, 6.88, 15.917], [5.417, 4.484, 12.648], [0.169, 8.814, 16.896], [3.068, 4.947, 18.008], [2.074, 8.13, 15.133], [6.716, 1.854, 12.822], [3.492, 1.16, 14.215], [1.072, 6.862, 16.294], [9.38, 3.543, 16.715], [7.47, 7.288, 18.459], [2.14, 1.62, 17.818], [7.735, 0.138, 14.782], [8.09, 7.6, 12.285], [6.118, 9.382, 19.386], [2.614, 0.765, 21.538], [1.533, 7.788, 20.308], [7.426, 5.398, 20.428], [8.535, 8.147, 14.236], [8.635, 9.476, 11.931], [4.458, 6.317, 14.674], [1.45, 3.58, 18.335], [7.264, 7.931, 21.287], [9.552, 6.205, 15.845], [4.112, 2.775, 15.043], [7.295, 3.79, 13.308]]}, "structure_after_r2SCAN": {"cell_angstrom": [10.5, 10.5, 31.0], "elements": "O O Si O Si O Si O O O O Si O Si O O Si O O O O O O Si O O O O Si O O O Si Si Si O O Si O O Si O Si O O Si Si O O Si O Si Si O Si Si O O O O O O O O O O O Si O O Si Si O O Hf Hf O O O Hf Hf O O O O Hf Hf O Hf O Hf Hf O O O O O O O Hf Hf O O O O O O O O O Hf Hf O O O Hf Hf O O Hf O Hf O O O O Hf O Hf Hf O Hf Hf O O O O O Hf O Hf O O O O O O O O O O O Zr O O Zr Zr Ra Ra Zr Ra Zr O Ra Ra O O O Ra O O O O Zr", "tags": "000011001110110101010000001100001000010110110011101011110100011001001010111221221112122122212111212211112111122112121222212221112221122212121221111111111111111111111111111111", "positions_angstrom": [[2.664, 7.051, 7.382], [5.564, 3.476, 7.854], [6.219, 0.589, 6.884], [2.446, 10.055, 8.794], [4.236, 3.723, 11.724], [5.607, 0.98, 10.446], [6.163, 3.412, 6.353], [1.375, 8.033, 5.349], [8.196, 0.78, 10.212], [7.176, 6.874, 10.092], [9.895, 7.067, 11.793], [8.824, 4.387, 7.171], [5.992, 7.996, 11.865], [7.86, 6.871, 15.033], [7.292, 1.156, 7.996], [0.963, 5.489, 10.437], [5.41, 6.345, 5.86], [4.429, 7.229, 9.658], [6.736, 7.254, 5.55], [0.038, 10.209, 9.994], [0.376, 8.959, 7.601], [8.032, 5.595, 7.851], [9.531, 3.603, 8.411], [0.558, 3.048, 8.433], [3.46, 4.846, 8.432], [6.916, 9.828, 6.149], [4.222, 5.029, 16.658], [6.661, 3.59, 15.163], [0.179, 8.973, 6.002], [4.008, 6.889, 5.166], [3.392, 2.081, 8.454], [5.607, 4.732, 5.536], [1.332, 4.111, 11.144], [7.649, 8.38, 6.341], [3.836, 6.4, 8.309], [9.908, 4.815, 6.03], [5.872, 1.86, 5.886], [9.41, 0.179, 11.058], [5.21, 6.528, 7.458], [1.33, 8.018, 9.988], [9.634, 2.855, 12.56], [7.77, 8.082, 7.951], [5.829, 7.911, 10.257], [9.7, 6.917, 9.222], [9.162, 8.438, 5.703], [3.307, 0.58, 7.831], [8.181, 6.828, 8.815], [9.0, 2.801, 14.055], [0.559, 3.636, 12.462], [0.934, 4.253, 5.925], [3.516, 2.694, 17.724], [4.21, 3.451, 8.717], [6.832, 0.405, 9.508], [3.999, 2.144, 12.171], [1.021, 9.326, 9.06], [5.364, 1.178, 12.04], [0.987, 2.714, 5.303], [4.764, 3.594, 10.22], [1.383, 4.032, 7.454], [1.86, 5.415, 5.292], [4.829, 0.07, 7.58], [1.178, 3.014, 9.934], [9.931, 1.356, 12.01], [2.594, 0.757, 6.376], [7.766, 3.491, 6.372], [8.539, 3.746, 11.776], [0.278, 0.039, 5.496], [2.464, 6.873, 5.762], [6.324, 9.321, 9.56], [0.528, 1.597, 7.685], [0.239, 6.904, 10.448], [1.073, 1.298, 6.155], [2.023, 5.325, 19.99], [9.462, 6.982, 22.012], [0.661, 3.787, 20.354], [1.972, 8.67, 25.304], [0.502, 8.673, 23.91], [2.731, 0.241, 16.053], [8.472, 8.681, 23.703], [1.974, 1.668, 25.303], [8.446, 8.831, 21.58], [9.886, 10.414, 22.075], [7.379, 0.21, 21.516], [0.826, 10.421, 25.724], [1.92, 6.819, 17.763], [1.973, 5.166, 25.301], [9.89, 3.419, 24.188], [5.505, 1.74, 19.791], [7.227, 5.171, 25.288], [3.271, 6.919, 25.673], [4.636, 6.92, 24.198], [1.058, 9.896, 15.436], [3.27, 10.419, 25.679], [8.364, 1.151, 19.168], [7.893, 9.918, 17.302], [0.084, 0.988, 16.54], [8.473, 1.67, 23.706], [1.504, 0.379, 13.78], [0.505, 5.169, 23.905], [4.634, 10.42, 24.2], [8.539, 5.185, 21.52], [9.695, 5.122, 19.916], [0.097, 1.87, 20.222], [9.222, 8.93, 19.679], [3.219, 8.674, 23.718], [4.351, 4.772, 19.58], [2.113, 3.441, 21.661], [4.833, 3.403, 21.984], [6.605, 3.736, 17.899], [5.748, 8.671, 23.904], [4.637, 3.419, 24.197], [5.143, 3.176, 16.47], [9.762, 3.514, 22.028], [5.75, 1.668, 23.911], [7.385, 2.976, 21.26], [9.892, 6.92, 24.186], [3.479, 4.918, 21.438], [8.523, 6.923, 25.656], [6.08, 10.418, 25.722], [7.225, 8.672, 25.289], [8.476, 5.172, 23.703], [4.887, 8.645, 21.112], [0.826, 3.42, 25.724], [8.522, 10.423, 25.666], [3.222, 1.667, 23.717], [1.269, 10.583, 18.74], [9.668, 10.251, 18.22], [5.808, 1.208, 16.743], [7.228, 1.669, 25.294], [9.888, 10.423, 24.191], [3.27, 3.416, 25.673], [6.506, 0.441, 18.446], [8.968, 1.601, 21.264], [5.75, 5.171, 23.903], [6.081, 3.424, 25.719], [0.829, 6.918, 25.719], [4.306, 6.796, 21.956], [8.521, 3.422, 25.659], [6.036, 3.807, 19.734], [3.222, 5.166, 23.717], [5.904, 1.566, 21.73], [0.504, 1.671, 23.908], [6.082, 6.922, 25.717], [4.735, 10.45, 22.092], [7.662, 5.961, 13.636], [4.881, 0.047, 13.121], [2.806, 4.428, 11.733], [3.196, 8.951, 20.357], [1.281, 4.958, 16.179], [6.46, 7.096, 15.743], [5.26, 4.525, 12.645], [-0.061, 8.799, 16.874], [2.616, 4.856, 17.866], [1.663, 8.01, 14.954], [6.591, 1.952, 12.697], [3.34, 1.028, 14.15], [0.665, 6.856, 16.245], [9.184, 3.587, 16.711], [7.139, 7.242, 18.366], [1.871, 1.535, 17.623], [7.516, 0.328, 14.761], [8.064, 7.674, 12.318], [5.698, 9.349, 19.242], [2.083, 0.614, 21.488], [1.095, 7.712, 20.087], [6.996, 5.407, 20.362], [8.349, 8.246, 14.251], [8.722, 9.512, 11.929], [4.199, 6.464, 14.471], [1.108, 3.348, 18.334], [6.843, 7.91, 21.153], [9.056, 6.31, 15.998], [3.836, 2.686, 14.912], [7.152, 3.883, 13.277]]}, "run_times": ["melt and quench of 2 cells with the learned potential PET-MAD, 64 runs (174 atoms): 2,303 to 6,166 s each on 4 vCPUs (AMD EPYC, Intel Xeon).", "r²SCAN relaxation, 127 runs (174 atoms): 258 to 2,136 s each on 16 vCPUs (AMD EPYC, Intel Xeon).", "HSE06 single point, 4 runs (174 atoms): 678 to 1,135 s each on 16 vCPUs (AMD EPYC)."]}